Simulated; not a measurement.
{"formula": "KNa2ZnF6", "space_group": "P2_1/c", "property": "electric field gradients and quadrupole couplings", "method": {"name": "r²SCAN", "program": "dft", "known_error": "In our tests on 74 crystals, none a known magnet or with a U, 83 quadrupole couplings lay typically 10% from the measured ones, but small ones can be far off, and in four salts with nearly degenerate d orbitals Fe's Mössbauer splittings were mostly 1.6 to 3 times too large."}, "notes": ["The gradients are for atoms at rest. Vzz is the tensor's principal value of largest size. A coupling is the size of eQVzz/h, for the isotope's tabulated quadrupole moment Q (Stone, IAEA, INDC(NDS)-0833, 2021). A site's number counts its element's sites in the structure's order.", "The gradients are those of the magnetic state, whose order, uneven filling of the orbitals or slight distortion can give a site a gradient or an asymmetry that the structure's symmetry forbids. Where it makes a site's atoms differ, the largest is given. An NQR line leaves out the hyperfine field of that order, which would split it.", "The remaining notes are on the crystal's structure and ground state.", "Without a U, r²SCAN can turn an insulating oxide or halide with moments into a metal.", "r²SCAN can give a metal moments that are too large, or that the real one lacks, and can choose the wrong order."], "caution": "Some of these results are doubtful; see the notes after them.", "values": {"sites": {"K": {"Vzz_1e21_V_per_m2": -2.93, "asymmetry": 0.62, "isotope": "39K", "quadrupole_coupling_size_MHz": 4.28, "highest_NQR_line_MHz": 2.27}, "Na": {"Vzz_1e21_V_per_m2": 0.87, "asymmetry": 0.99, "isotope": "23Na", "quadrupole_coupling_size_MHz": 2.18, "highest_NQR_line_MHz": 1.25}, "Zn": {"Vzz_1e21_V_per_m2": -10.1, "asymmetry": 0.72, "isotope": "67Zn", "quadrupole_coupling_size_MHz": 29.7, "highest_NQR_line_MHz": 8.21}, "F1": {"Vzz_1e21_V_per_m2": 16.1, "asymmetry": 0.01}, "F2": {"Vzz_1e21_V_per_m2": 5.5, "asymmetry": 0.17}, "F3": {"Vzz_1e21_V_per_m2": 13.0, "asymmetry": 0.09}}}, "structure": {"cell": {"a": 5.543, "b": 6.114, "c": 9.725, "beta": 122.67}, "sites": [["K", "2a", 0, 0, 0], ["Na", "4e", 0.2051, 0.0309, 0.7194], ["Zn", "2d", 0.5, 0, 0.5], ["F", "4e", 0.1963, 0.1471, 0.4848], ["F", "4e", 0.2094, 0.74, 0.8626], ["F", "4e", 0.4432, 0.1413, 0.3068]], "relaxed_in": "r²SCAN", "starting_structure": "a calculated one from the Alexandria database"}, "ground_state": {"method": "r²SCAN", "program": "dft", "energy_above_hull_meV_per_atom": 44, "magnetic_order": "ferromagnetic", "kind_of_order_is_decided_in_this_method": false}, "notes_on_the_results": {"notes": ["At K, Zn, F1, F2 and F3, a coarser mesh of k-points may change the gradient by up to a quarter, or by 0.04 × 10²¹ V/m² where it is small.", "Where the asymmetry is near 1, Vzz's sign and axis say little.", "The remaining notes are on the crystal's structure and ground state.", "The magnetic order is undecided, since the lowest states are too close to rank with confidence."]}, "run_times": {"this_property": ["r²SCAN single point with electric field gradients, 2 runs (20 atoms, spin-polarised): 61 s (336 k-points) and 2.8 min (672 k-points) on 16 vCPUs (Intel Xeon)."]}}